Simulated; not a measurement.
{"formula": "Fe2NiSi", "space_group": "I4/mmm", "property": "magnetocrystalline anisotropy and orbital moments", "method": {"name": "r²SCAN with spin–orbit coupling, in the projected form, by second variation, summed by tetrahedra", "program": "dft", "known_error": "On 20 ferromagnetic metals in our tests, given their measured structures and orders, it had the measured easy direction for 16 and the anisotropy constant within a factor of two for 10, but another order can reverse its sign. r²SCAN has no unique form for spins that can tilt. On 60 random magnets with small cells, in the DFT code but with smearing, older PAW data and coarser k-meshes, the spin–orbit part in its multicollinear form, which we trust less, differed from the projected form's by a median of 21%, and had the other sign for 6. In the projected form, second variation came within 10% of self-consistent runs for 56 of the 58 of those that had both."}, "notes": ["The anisotropy field is 2K/M, the magnetic hardness is √(K/μ₀M²), and the bound on the energy product is for a coercivity as large as that field.", "The anisotropy is for 0 K, and includes the dipolar energy. We haven't tested the orbital moments against measurements.", "The remaining notes are on the crystal's structure and ground state.", "r²SCAN puts the magnetic metals Cr, Fe and Co too low in energy beside many of their compounds, so one that has been made can seem unstable, most of all where that element is among its competing phases.", "r²SCAN can give a metal moments that are too large, or that the real one lacks, and can choose the wrong order."], "caution": "The crystal's structure or ground state is in some doubt; see the notes after the results.", "structure": {"cell": {"a": 3.438, "c": 7.519}, "sites": [["Fe", "4d", 0, 0.5, 0.25], ["Ni", "2a", 0, 0, 0], ["Si", "2b", 0, 0, 0.5]], "relaxed_in": "r²SCAN", "starting_structure": "a calculated one from the Alexandria database"}, "values": {"anisotropy_constant_MJ_per_m3": 0.25, "anisotropy_energy_meV_per_magnetic_atom": 0.035, "easy_axis": "c", "direction_is_clear_of_the_k_point_error": true, "anisotropy_field_T": 0.48, "magnetic_hardness_parameter": 0.42, "bound_on_the_energy_product_kJ_per_m3": 327, "spin_magnetisation_T": 1.34, "orbital_moments_μB": {"spins along c": {"Fe": 0.044, "Ni": 0.017}, "spins along a": {"Fe": 0.042, "Ni": 0.024}}}, "measured": ["Measured on Fe2NiSi (inverse Heusler, Hg2CuTi type, F-43m): saturation moment per atom 1.025 μB (SQUID magnetometry)."], "ground_state": {"method": "r²SCAN", "program": "dft", "energy_above_hull_meV_per_atom": 31, "magnetic_order": "ferromagnetic"}, "notes_on_the_results": {"notes": ["Spin–orbit coupling is added to the collinear state by second variation. In r²SCAN the spin moments within atomic spheres are Fe 2.53, Ni 0.39, Si −0.11 μB. The magnetic atoms are taken to be those of Fe.", "The easy axis is c. Spins at right angles to it, along a, cost 0.0353 meV per magnetic atom more, so K = 0.254 MJ/m³, to within about 0.018 from the k-points and how they are summed.", "In meV per magnetic atom, the energy along a less that along c is made of +0.092 from spin–orbit coupling in second variation with smearing, +0.000 from removing the smearing and −0.057 from the dipolar fields between the atoms (without a sample's shape). Half the change in each element's spin–orbit energy is Fe +0.112, Ni −0.018, Si −0.001. That splits what two elements cause together equally between them, and would add up to the first part if second order were exact.", "Orbital moments are means over a site's atoms, projected on orthogonalised (Löwdin) atomic orbitals, in second variation, and positive where parallel to the atom's spin.", "The dipolar part is summed over the spin density of the run without spin–orbit coupling. It leaves out each atom's field on itself, taking an atom to be all the points that lie nearest to it. With touching spheres as the atoms, it would be −0.056 meV per magnetic atom, in place of −0.057.", "In its projected form, r²SCAN sees the spin density only along the direction that is being tested, so a tilt of the spins away from that direction has no exchange field.", "The finest k-mesh has 6,912 points. The directions' energies are summed on it by tetrahedra, which have no smearing but converge more slowly with the k-mesh. The density, the spin and orbital moments and the elements' shares have a Gaussian smearing of 0.1 eV. The PAW data and the cutoff, of 561 eV, are the defaults of the DFT code.", "The remaining notes are on the crystal's structure and ground state.", "Another structure of this formula, one from the Materials Project in space group F-43m, lies 18 meV per atom below the crystal."]}, "run_times": {"this_property": ["r²SCAN single point (4 atoms, 864 k-points, spin-polarised): 6 s on 4 vCPUs (Intel Xeon).", "NumPy and SciPy, dipolar sum over the spin density: 1 s on 4 vCPUs (Intel Xeon).", "r²SCAN single point with force-theorem magnetic anisotropy, continued from the converged state (4 atoms, 864 k-points, 6,912-point k-mesh for the non-self-consistent bands, spin-polarised): 40 s on 4 vCPUs (Intel Xeon).", "Together these used 3.1 vCPU-minutes."]}}